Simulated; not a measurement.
{"formula": "Li7Sn2", "space_group": "Cmmm", "property": "Bader charges", "method": {"name": "r²SCAN, with Bader's analysis of the density", "program": "our DFT code", "known_error": "In our tests on over 100 crystals, our DFT code's and VASP's mean charges of an element differed by 0.01 e in the median, and by about 0.3 e at most, in perchlorates, where our DFT code's match a calculation with all the electrons."}, "notes": ["Sites are numbered by element in the order of the structure's list, and are given only where an element's atoms differ by 0.05 e or more.", "A Bader charge is not an oxidation state: in a salt it's usually smaller, and in an alloy it also counts how the atoms share the space.", "Our own script averages the atoms' charges, and gives any maximum of the density on a bond between two like atoms of a non-metal or metalloid to those atoms.", "Electrons between the atoms, as in an electride, count as an atom's unless the density has a maximum there.", "The values leave out spin–orbit coupling."], "structure": {"cell": {"a": 9.786, "b": 13.825, "c": 4.713}, "sites": [["Li", "2a", 0, 0, 0], ["Li", "2c", 0.5, 0, 0.5], ["Li", "4g", 0.3443, 0, 0], ["Li", "4j", 0, 0.1737, 0.5], ["Li", "8p", 0.186, 0.1582, 0], ["Li", "8q", 0.1576, 0.3399, 0.5], ["Sn", "4h", 0.1617, 0, 0.5], ["Sn", "4i", 0, 0.3186, 0]], "relaxed_in": "r²SCAN", "starting_structure": "a measured one from the Crystallography Open Database"}, "values": {"mean_charges_e": {"Li": 0.84, "Sn": -2.96}, "charges_of_unlike_sites_e": {"Sn1": -2.56, "Sn2": -3.35}, "mean_basin_volumes_Å3": {"Li": 4.1, "Sn": 65.3}}, "ground_state": {"method": "r²SCAN", "program": "our DFT code", "energy_above_hull_meV_per_atom": 3, "magnetic_order": "none"}, "run_times": {"this_property": ["Our DFT code, r²SCAN single point with Bader charges (18 atoms, 288 k-points): 10 s on 16 vCPUs (AMD EPYC)."]}}